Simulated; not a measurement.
{"formula": "Zr2CrPd", "space_group": "P4/mmm", "property": "optical response and colour of a metal", "method": {"name": "r²SCAN", "program": "dft", "known_error": "In our tests on 21 metals, its reflectance near 633 nm missed the measured one by 4 percentage points in the median, but by 19 to 28 in copper, TiN and AuAl₂, and in an earlier test by 38 in VN."}, "notes": ["The spectrum is that of independent particles, without local fields or spin–orbit coupling. The free electrons' damping isn't calculated, but taken as 0.1 eV. The transitions between bands are smeared by 0.1 eV, and their lifetimes, which would smooth peaks and dips, are left out.", "A reflectance is a flat surface's at normal incidence, and the colour is that of its mirror reflection in daylight. They and ε are means over polarisations. The film is free-standing and has that mean ε, and the sunlight is AM1.5G. The sphere is far smaller than the wavelength, and a value for a range is a mean over photon energy.", "These are the figures of the magnetic order that is given, and can change much with that order. The plasma energy and colour can be far off if the moments are false.", "The lowest plasmon is taken as the first energy at which ε₁ rises through zero with an ε₂ under 2, or under 5 if that zero is sharp. The strongest peak of energy loss can lie far higher. Over 8 eV ε₁ often grazes zero, so the plasmon can be many eV wide, and another zero could have counted. Its energy hasn't been tested against measurement.", "The remaining notes are on the crystal's structure and ground state.", "r²SCAN puts the magnetic metals Cr, Fe and Co too low in energy beside many of their compounds, so one that has been made can seem unstable, most of all where that element is among its competing phases.", "r²SCAN can give a metal moments that are too large, or that the real one lacks, and can choose the wrong order."], "values": {"unscreened_plasma_energy_of_free_electrons_eV": 4.67, "polarisation_of_plasmon_and_onset": "none, as they are those of the mean ε", "lowest_plasmon_eV": 12.81, "interband_onset_eV": null, "reflectance_percent": {"450 nm": 47, "550 nm": 57, "633 nm": 55, "650 nm": 56}, "permittivity_at_633_nm": {"ε1": -0.34, "ε2": 22}, "interband_ε2": {"0.5 eV": 42, "0.75 eV": 29, "1 eV": 38, "1.25 eV": 31, "1.5 eV": 26, "2 eV": 22, "3 eV": 15, "5 eV": 10}, "plasmonic_quality_−ε1/ε2_at_633_nm": 0.02, "colour_CIELAB": {"L*": 80, "a*": -3, "b*": 8, "C*": 9}, "sunlight_absorbed_by_an_opaque_piece_percent": 41, "daylight_through_a_10_nm_film_percent": 22, "width_of_hyperbolic_range_eV": 0.0, "absorption_of_a_small_sphere_in_water_um2_per_um3": {"400 to 700 nm": 15, "700 to 1350 nm": 4.8}, "mean_interband_ε2_from_800_to_2500_nm": 32}, "structure": {"cell": {"a": 3.232, "c": 6.952}, "sites": [["Zr", "2g", 0, 0, 0.2431], ["Cr", "1c", 0.5, 0.5, 0], ["Pd", "1d", 0.5, 0.5, 0.5]], "relaxed_in": "r²SCAN", "starting_structure": "a calculated one from the Alexandria database"}, "ground_state": {"method": "r²SCAN", "program": "dft", "energy_above_hull_meV_per_atom": 118, "magnetic_order": "ferromagnetic"}, "notes_on_the_results": {"notes": ["The free electrons' plasma energy is 4.67 eV (4.6 across c and 4.8 along c). The mean ε₁ first rises through zero at 0.86 eV, but with an ε₂ of 35 that is too damped to count as a plasmon. The lowest zero that is sharp, or has little loss, is the plasmon at 12.81 eV.", "Up to 8 eV, the mean ε₂ of the transitions between bands has a local peak of 38 at 1.0 eV. It is already over 1 at 0.3 eV, the lowest energy that is looked at, so no onset is given. A clear window, in which it stays under 1 just above the plasmon, is looked for only where the plasmon lies under 5 eV.", "At 633 nm, by axis, ε is −2.3 + 25i across c and 3.6 + 18i along c. Depending on the polarisation, it reflects 59% across c and 49% along c, a contrast of 10 points.", "The absorption of a small sphere of it in water has no strong, clear peak between 0.5 and 5 eV, but rises to 51 μm² per μm³ by 5 eV. The sphere's plasmon needs ε₁ near −3.5 and a small ε₂.", "From 1.01 eV to 1.70 eV, ε₁ is negative for one polarisation and positive for another, and that is the widest of several such stretches. But to count as hyperbolic it has to be larger in size than ε₂ in both, and no such range is 0.05 eV wide. Within that stretch it comes nearest at 1.60 eV, where ε is 2.9 + 30i across c and −4.2 + 20i along c."]}, "run_times": {"this_property": ["r²SCAN single point with independent-particle optics (4 atoms, 2,890 k-points, 1,445-point k-mesh for the optics, 72 bands, k·p interpolation between the k-points, spin-polarised): 71 s on 4 vCPUs (AMD EPYC)."]}}